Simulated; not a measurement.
{"material": "amorphous SiO₂/largely crystalline HfO₂ with an oxide layer of Ce, at 3.6×10¹⁴ cations/cm²", "family": "thinner and thicker dipole layers between amorphous silica and largely crystalline hafnia", "design": {"dopant": "Ce", "codopant": null, "share": 50, "cations": 4}, "added_cations_1e14_per_cm2": {"Ce": 3.63}, "method": "Learned potentials made this structure. NEP89 quenched the two films, and PET-MAD relaxed them, and then, with every mass set to 25 u, melted the middle of the stack at 5000 K, held it at 3200 K for 4.5 ps, cooled it to 1400 K in 9 ps and then to 100 K, and relaxed it. r²SCAN at 500 eV (PAW, Γ point, dipole correction) then relaxed it for up to 12 steps, towards 0.12 eV/Å. Atoms tagged 0 stayed where the potentials put them, and those tagged 2 moved as one body. The undoped stacks' and crystalline oxides' values were calculated beforehand in the DFT code, with the same PAW files. A threshold shift is the vacuum step of a blank, which is the same stack with a layer of HfO₂, less this stack's. The blank's layer has as many cations as this one. What HSE06 adds to the blank is taken from a blank with eight. No cell was tested for whether bonds still join the silica to the hafnia.", "check_against_measurements": "At this dose the method failed its check. With La, Al and Y, mean shifts from the blank were 0.165 V off, where predicting no shift gives 0.166, though the three came out in the measured order. From the stack with no layer, which wasn't the check's zero, they were 0.05 V off. The measured values were interpolated or scaled from other doses, and the other elements and quantities are unchecked at this one. No measured shift was compared for Ce.", "limits": "There is no silicon channel, gate metal or fixed charge, and the layer was put at the interface by hand. The potentials have no explicit long-range electrostatics. PET-MAD's energies favour large dipoles more than r²SCAN's do, so it probably exaggerates differences between layers. The slab's free faces can set its gap. The melt's height is fixed by an assumed volume for each oxide, which the added thickness mostly repeats.", "note": "This is one small glass. Its step scatters from glass to glass by 0.6 to 1.2 V, depending on the layer, so only the mean of many is a prediction. A state's shares are as the DFT code divides it among the atoms, and another division would give other shares.", "zero_of_the_shifts": "The blank only adds HfO₂ to HfO₂, which should shift nothing, yet its vacuum step lies 0.21 ± 0.05 V from that of the stack with no layer, for an unknown cause. So the zero of these shifts is unsure by about that much, and those from the blank were mostly more negative than the measured ones.", "threshold_shift_of_all_cells_V": {"mean": -0.343, "standard_error": 0.061, "cells": 125, "mean_from_the_stack_with_no_layer": -0.133}, "r2SCAN": {"vacuum_step_hafnia_less_silica_eV": -0.733, "slab_gap_eV": 1.617, "highest_filled_state_shares": {"O": 0.95, "Si": 0.0, "Hf": 0.05, "Ce": 0.0}, "lowest_empty_state_shares": {"O": 0.04, "Si": 0.0, "Hf": 0.0, "Ce": 0.96}, "threshold_shift_V": -0.67, "largest_force_left_eV_per_angstrom": 0.251, "dopants": {"Ce": {"effective_coordination_number": 4.6, "oxygen_bond_angstrom": 2.2, "share_of_its_oxygens_on_Si": 0.24, "share_of_its_oxygens_on_Hf": 0.71}}, "Si_O_Si_bridges": 45, "oxygens_on_one_Si": 6, "O_O_bonds": 0}, "structure_from_the_learned_potentials": {"cell_angstrom": [10.5, 10.5, 28.0], "elements": "O O O Si O Si Si Si Si O O O Si O O Si O O Si O Si O O Si O Si O Si O Si O O O O O Si O O Si O Si O O O O O O Si O O O O O O O Si O Si Si Si Si O Si O O O O O Si O O O O Hf O Hf Hf O O O O O O O O O Hf Hf O O O Hf O Hf O O O O Hf O Hf O O O Hf O Hf Hf O O O O Hf Hf Hf O Hf Hf O Hf O O O Hf Hf Hf O O O Hf O Hf O O O O O O O O Hf O O O O O Ce O O O Ce O O O Ce Ce", "tags": "101001111001011111000011000010001111110101010010000100011110101101010100221221221222211121211122222122112111212212211112111122121221112121111222111111111111", "positions_angstrom": [[2.406, 4.965, 10.526], [8.64, 5.703, 7.553], [2.002, 9.714, 9.141], [5.654, 4.928, 6.743], [6.681, 10.021, 8.853], [5.966, 0.967, 9.125], [0.045, 2.898, 13.22], [2.688, 6.22, 11.553], [1.43, 4.71, 9.263], [6.353, 4.644, 8.19], [8.553, 8.902, 7.435], [1.3, 2.164, 12.435], [1.719, 0.686, 8.534], [8.148, 0.39, 12.147], [9.323, 6.007, 11.324], [9.262, 9.942, 11.478], [4.432, 0.844, 9.667], [0.282, 10.379, 11.789], [2.967, 1.622, 5.965], [2.766, 3.223, 5.654], [8.082, 9.222, 8.932], [2.188, 3.916, 8.023], [7.845, 7.801, 9.786], [1.454, 0.935, 11.428], [8.873, 7.211, 5.406], [7.969, 4.474, 8.4], [9.904, 9.843, 5.394], [2.728, 4.519, 6.608], [9.428, 3.392, 12.113], [0.227, 0.651, 5.935], [0.451, 7.987, 6.776], [4.494, 1.259, 5.472], [6.348, 1.987, 13.197], [9.147, 10.025, 9.845], [8.094, 4.296, 9.972], [2.805, 8.34, 9.385], [1.458, 1.512, 9.904], [6.888, 6.713, 12.111], [8.563, 2.838, 6.012], [6.749, 3.61, 16.713], [8.208, 5.837, 5.982], [6.714, 1.674, 10.395], [2.876, 1.287, 7.559], [5.481, 10.371, 11.846], [8.455, 3.114, 7.626], [5.592, 3.574, 5.878], [9.917, 1.893, 14.294], [9.53, 8.482, 6.222], [0.432, 0.506, 7.551], [6.58, 5.996, 5.935], [1.726, 0.815, 5.273], [2.221, 7.481, 10.601], [4.114, 5.325, 6.869], [0.811, 6.047, 8.562], [7.326, 1.817, 5.597], [8.204, 7.205, 11.284], [4.233, 8.814, 10.042], [4.241, 10.243, 10.806], [5.451, 6.469, 12.903], [1.43, 6.865, 7.31], [6.689, 1.064, 11.942], [1.761, 5.754, 6.159], [9.415, 4.436, 10.892], [0.122, 4.012, 9.895], [8.563, 4.352, 5.326], [1.888, 6.446, 12.911], [5.712, 1.647, 7.71], [4.298, 6.064, 11.844], [5.797, 2.002, 6.14], [8.956, 8.446, 12.039], [2.737, 7.598, 7.94], [9.898, 2.016, 5.631], [8.269, 3.154, 20.914], [9.742, 10.153, 22.298], [8.273, 8.818, 16.179], [9.744, 3.153, 22.298], [1.905, 8.403, 21.195], [7.005, 8.497, 19.085], [0.538, 4.901, 22.666], [3.018, 6.653, 20.911], [1.48, 6.865, 17.038], [5.739, 6.655, 20.717], [8.597, 1.404, 22.727], [3.346, 4.903, 22.725], [8.267, 6.656, 20.915], [6.775, 1.214, 18.988], [4.712, 4.963, 15.99], [3.048, 8.09, 17.29], [0.538, 8.404, 22.669], [2.706, 8.551, 15.325], [5.738, 10.153, 20.717], [5.008, 10.244, 18.781], [4.411, 8.213, 18.863], [0.254, 6.819, 18.602], [0.492, 3.152, 20.71], [5.786, 1.403, 22.674], [3.02, 3.153, 20.91], [8.598, 8.405, 22.727], [4.492, 3.152, 22.301], [1.721, 8.336, 19.081], [7.155, 1.404, 21.202], [3.345, 1.404, 22.724], [1.342, 2.873, 16.837], [1.562, 1.52, 19.056], [7.157, 4.904, 21.201], [4.688, 7.049, 16.615], [5.761, 6.684, 18.57], [0.754, 10.145, 18.531], [0.489, 10.152, 20.712], [6.978, 4.845, 19.088], [0.49, 6.654, 20.712], [8.598, 4.906, 22.726], [8.029, 9.903, 17.888], [7.153, 8.405, 21.204], [1.907, 4.902, 21.195], [4.236, 1.656, 18.626], [8.335, 4.885, 17.253], [2.865, 1.562, 17.006], [1.653, 4.974, 19.094], [4.489, 10.153, 22.302], [7.049, 6.472, 17.003], [5.911, 10.034, 14.527], [9.754, 8.591, 18.4], [5.668, 3.174, 18.454], [1.906, 1.404, 21.194], [9.743, 6.654, 22.298], [9.553, 0.67, 18.264], [5.787, 4.903, 22.671], [4.431, 2.932, 16.501], [4.49, 6.652, 22.301], [5.741, 3.152, 20.716], [9.967, 1.579, 16.25], [9.393, 3.138, 17.351], [5.694, 5.545, 14.234], [3.345, 8.403, 22.723], [0.572, 4.198, 13.96], [0.537, 1.404, 22.666], [5.996, 9.949, 17.096], [2.929, 5.111, 15.393], [9.654, 5.802, 16.065], [0.512, 3.446, 18.622], [3.017, 10.154, 20.911], [8.266, 10.154, 20.914], [5.785, 8.403, 22.676], [2.888, 0.099, 11.71], [4.655, 4.968, 18.125], [6.162, 1.479, 15.362], [3.104, 10.098, 17.77], [8.045, 0.913, 16.181], [5.035, 7.896, 13.57], [6.618, 8.09, 15.432], [9.631, 5.158, 18.788], [3.701, 0.85, 15.242], [1.0, 0.289, 16.587], [3.752, 9.667, 14.007], [1.064, 5.966, 14.913]]}, "structure_after_r2SCAN": {"cell_angstrom": [10.5, 10.5, 28.0], "elements": "O O O Si O Si Si Si Si O O O Si O O Si O O Si O Si O O Si O Si O Si O Si O O O O O Si O O Si O Si O O O O O O Si O O O O O O O Si O Si Si Si Si O Si O O O O O Si O O O O Hf O Hf Hf O O O O O O O O O Hf Hf O O O Hf O Hf O O O O Hf O Hf O O O Hf O Hf Hf O O O O Hf Hf Hf O Hf Hf O Hf O O O Hf Hf Hf O O O Hf O Hf O O O O O O O O Hf O O O O O Ce O O O Ce O O O Ce Ce", "tags": "101001111001011111000011000010001111110101010010000100011110101101010100221221221222211121211122222122112111212212211112111122121221112121111222111111111111", "positions_angstrom": [[2.533, 4.976, 10.451], [8.64, 5.703, 7.553], [1.993, 9.713, 9.156], [5.654, 4.928, 6.743], [6.681, 10.021, 8.853], [5.989, 0.979, 9.111], [0.106, 2.888, 13.218], [2.775, 6.175, 11.543], [1.474, 4.724, 9.26], [6.353, 4.644, 8.19], [8.553, 8.902, 7.435], [1.405, 2.304, 12.368], [1.719, 0.686, 8.534], [8.163, 0.43, 12.106], [9.413, 6.057, 11.278], [9.3, 10.018, 11.432], [4.448, 0.886, 9.638], [0.306, 10.495, 11.748], [2.967, 1.622, 5.965], [2.766, 3.223, 5.654], [8.082, 9.222, 8.932], [2.188, 3.916, 8.023], [7.919, 7.797, 9.728], [1.496, 1.027, 11.402], [8.873, 7.211, 5.406], [7.969, 4.474, 8.4], [9.904, 9.843, 5.394], [2.728, 4.519, 6.608], [9.507, 3.497, 12.161], [0.227, 0.651, 5.935], [0.451, 7.987, 6.776], [4.494, 1.259, 5.472], [6.422, 2.122, 13.109], [9.152, 10.069, 9.806], [8.154, 4.316, 9.97], [2.81, 8.339, 9.398], [1.489, 1.558, 9.871], [6.96, 6.816, 11.965], [8.563, 2.838, 6.012], [7.098, 3.896, 16.584], [8.208, 5.837, 5.982], [6.755, 1.725, 10.338], [2.876, 1.287, 7.559], [5.499, 10.472, 11.803], [8.455, 3.114, 7.626], [5.592, 3.574, 5.878], [10.049, 1.677, 14.106], [9.53, 8.482, 6.222], [0.432, 0.506, 7.551], [6.58, 5.996, 5.935], [1.726, 0.815, 5.273], [2.283, 7.479, 10.649], [4.114, 5.325, 6.869], [0.811, 6.047, 8.562], [7.326, 1.817, 5.597], [8.313, 7.257, 11.219], [4.24, 8.855, 10.032], [4.253, 10.295, 10.768], [5.577, 6.625, 12.826], [1.43, 6.865, 7.31], [6.731, 1.151, 11.888], [1.761, 5.754, 6.159], [9.473, 4.48, 10.889], [0.193, 4.023, 9.932], [8.563, 4.352, 5.326], [1.918, 6.189, 12.886], [5.712, 1.647, 7.71], [4.385, 6.097, 11.868], [5.797, 2.002, 6.14], [9.042, 8.508, 11.979], [2.737, 7.598, 7.94], [9.898, 2.016, 5.631], [8.688, 3.436, 20.754], [10.161, 10.435, 22.138], [8.58, 9.006, 15.938], [10.163, 3.435, 22.138], [2.324, 8.685, 21.035], [7.448, 8.721, 18.896], [0.957, 5.183, 22.506], [3.437, 6.935, 20.75], [2.106, 6.951, 16.911], [6.158, 6.937, 20.556], [9.016, 1.686, 22.567], [3.765, 5.185, 22.564], [8.686, 6.938, 20.754], [7.134, 1.564, 18.824], [5.268, 5.18, 15.976], [3.459, 8.36, 17.2], [0.956, 8.686, 22.509], [3.063, 8.893, 15.277], [6.157, 10.435, 20.557], [5.378, 10.533, 18.66], [4.828, 8.505, 18.756], [0.664, 6.977, 18.337], [0.91, 3.434, 20.55], [6.205, 1.685, 22.513], [3.439, 3.435, 20.75], [9.016, 8.687, 22.567], [4.911, 3.434, 22.14], [2.096, 8.569, 18.881], [7.574, 1.686, 21.042], [3.764, 1.686, 22.564], [1.73, 3.226, 16.693], [1.93, 1.801, 18.882], [7.576, 5.186, 21.04], [5.086, 7.338, 16.483], [6.172, 6.985, 18.434], [1.143, 10.394, 18.362], [0.908, 10.434, 20.551], [7.39, 5.145, 18.947], [0.908, 6.936, 20.552], [9.017, 5.188, 22.566], [8.455, 10.065, 17.653], [7.572, 8.687, 21.044], [2.326, 5.184, 21.035], [4.578, 1.926, 18.582], [8.705, 5.124, 17.301], [3.221, 1.866, 16.946], [2.045, 5.217, 18.909], [4.908, 10.435, 22.141], [7.366, 6.61, 16.762], [6.193, 10.189, 14.405], [10.189, 8.841, 18.137], [6.038, 3.376, 18.379], [2.325, 1.686, 21.034], [10.162, 6.936, 22.138], [9.938, 0.903, 18.029], [6.206, 5.184, 22.511], [4.847, 3.158, 16.481], [4.909, 6.934, 22.141], [6.16, 3.434, 20.556], [10.335, 1.86, 16.091], [9.748, 3.421, 17.188], [6.067, 5.821, 14.162], [3.764, 8.685, 22.562], [0.509, 4.011, 14.288], [0.956, 1.686, 22.506], [6.356, 10.216, 16.967], [3.504, 5.169, 15.179], [10.24, 6.207, 16.48], [0.868, 3.714, 18.507], [3.436, 10.436, 20.751], [8.685, 10.436, 20.754], [6.204, 8.685, 22.516], [2.92, 0.178, 11.684], [5.067, 5.262, 18.049], [6.496, 1.67, 15.314], [3.465, 10.385, 17.674], [8.379, 1.165, 16.09], [5.151, 8.069, 13.429], [6.894, 8.262, 15.207], [10.006, 5.339, 18.856], [4.105, 1.14, 15.201], [1.415, 0.64, 16.427], [4.031, 9.976, 13.928], [1.538, 5.752, 15.033]]}, "run_times": ["melt and quench of 2 cells with the learned potential PET-MAD, 64 runs (156 atoms): 2,606 to 5,207 s each on 4 vCPUs (AMD EPYC, Intel Xeon).", "r²SCAN relaxation, 128 runs (156 atoms): 310 to 4,120 s each on 16 vCPUs (AMD EPYC, Intel Xeon).", "HSE06 single point, 4 runs (156 atoms): 414 to 1,351 s each on 16 vCPUs (AMD EPYC)."]}